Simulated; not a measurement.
{"formula": "La6Sc2Mg", "space_group": "C2/m", "property": "orbital make-up of the electronic states", "method": {"name": "r²SCAN, with Löwdin's projections of the states", "program": "our DFT code", "known_error": "In our tests on 61 crystals, our DFT code and VASP agreed within 0.05 eV on a centre and 1 point on a share nine times in ten, but another choice of orbitals often changes a share by 10 to 60% of itself, and typically moves a centre by 0.1 eV, or by 0.3 for an early metal's d and 0.7 for a metal's p."}, "notes": ["Our DFT code projects the states on free atoms' orbitals, made orthogonal by Löwdin's method, and our own script averages over energy, so counts and shares are approximate.", "A shell's centre is the mean energy of the middle 80% of its filled states, over all its element's atoms, and its marks are the means around their 10% and 90% points. Its count includes its share of the bonds, so a formally empty shell has one too.", "Energies are from the Fermi level, and states are counted down to −12 eV, or −17 for La 5d and Sc 3d. A shell may have gaps between its marks, so its centre is a mean and needn't be a level. Weight in a distant band can pull a mark far out, and the centre too.", "Densities of states are of both spins, and are converged to about 5%, except beside narrow peaks and in dips. Those at the Fermi level are averaged over about 0.1 eV, so beside a steep edge they take in its tail.", "The rest of the states lies in shells that aren't named, such as most elements' outer s, or in no orbital, as between the atoms. Most metals' empty p shells aren't projected on, so their neighbours' counts and shares take in part of that weight.", "The d shells of La and Sc are wide enough to take in part of the neighbours' states, so their weight in the filled states and at the Fermi level can be too high.", "The f shell of La is empty in the free atom, so its count is mixed in from other states, and its weight in the filled states and at the Fermi level depends much on the projection."], "caution": "The crystal's structure or ground state is in some doubt; see the notes after the results.", "structure": {"cell": {"a": 11.442, "b": 5.012, "c": 10.818, "beta": 108.12}, "sites": [["La", "4i", 0.0018, 0, 0.3398], ["La", "4i", 0.3284, 0, 0.7696], ["La", "4i", 0.3276, 0, 0.1107], ["Sc", "4i", 0.3312, 0, 0.4502], ["Mg", "2a", 0, 0, 0]], "relaxed_in": "r²SCAN", "starting_structure": "a calculated one from the Alexandria database"}, "values": {"filled_shells": {"La 5d": {"electrons_per_atom": 2.6, "centre_eV": -0.92, "lower_mark_eV": -2.2, "upper_mark_eV": -0.2}, "La 4f": {"electrons_per_atom": 0.1, "centre_eV": -0.57, "lower_mark_eV": -1.5, "upper_mark_eV": -0.1}, "Sc 3d": {"electrons_per_atom": 1.6, "centre_eV": -0.72, "lower_mark_eV": -1.5, "upper_mark_eV": -0.2}}, "states_at_the_fermi_level_per_eV_per_atom": 1.27, "mean_states_per_eV_per_atom_in_ranges_from_the_fermi_level": {"−1.5 to 0 eV": 1.39, "−0.3 to 0 eV": 1.3, "0 to 0.3 eV": 1.21, "0 to 1.5 eV": 1.55}, "shares_at_the_fermi_level_percent": {"La 5d": 61, "Sc 3d": 19, "La 4f": 6, "the rest": 13}, "states_at_the_fermi_level_per_eV_per_atom_of_its_element": {"La 5d": 1.17, "La 4f": 0.12, "Sc 3d": 1.1}}, "ground_state": {"method": "r²SCAN", "program": "our DFT code", "energy_above_hull_meV_per_atom": 63, "magnetic_order": "antiferromagnetic"}, "notes_on_the_results": {"notes": ["Within 1.5 eV of the Fermi level the density of states, per eV and atom and averaged over about 0.1 eV, is highest (2.15) at the upper end of that range. Within 1.5 eV of the Fermi level it is lowest (0.80) at the lower end of that range.", "The remaining notes are on the crystal's structure and ground state.", "DFT often gives a metal weak moments that the real one lacks, so this one's may not be real."]}, "run_times": {"this_property": ["Our DFT code, r²SCAN single point with density of states, 2 runs (18 atoms, 112 k-points, 546-point k-mesh for the density of states, spin-polarised): 4.9 to 5.7 min each on 16 vCPUs (AMD EPYC)."]}}